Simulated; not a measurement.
{"formula": "SrBi2S4", "space_group": "R-3m", "property": "effective masses", "method": {"name": "r²SCAN+rVV10 without spin–orbit coupling or phonons, as the bare bands' conductivity masses, averaged over each edge's carriers at 300 K", "program": "The DFT code and BoltzTraP2 26.3.1", "known_error": "Without spin–orbit coupling, masses in compounds of Tl, Pb, Bi, Po or At can be far off, and in our tests on two lead chalcogenides were about four times the measured ones or more."}, "notes": ["A carrier's mass is the harmonic mean over directions.", "The distance to the next band is the least at one k-point, among the states within 0.1 eV of the edge.", "Spin–orbit coupling on its heavy atoms can change the masses markedly.", "Values are capped at 50 mₑ. A heavier mass is only rough, and the interpolation's noise can make it far too light.", "The remaining notes are on the crystal's structure and ground state.", "Without spin–orbit coupling, the gap in r²SCAN+rVV10 of a compound of Pb, Bi or Po can be far wider than the real one, as it is in PbTe and Bi₂Te₃.", "With spin–orbit coupling a gap in r²SCAN+rVV10 is usually too narrow, so it needn't be nearer the real one than the gap without."], "caution": "The crystal's structure or ground state is in some doubt; see the notes after the results.", "structure": {"cell": {"a": 4.091, "c": 38.426}, "sites": [["Sr", "3a", 0, 0, 0], ["Bi", "6c", 0, 0, 0.4281], ["S", "6c", 0, 0, 0.1307], ["S", "6c", 0, 0, 0.2873]], "relaxed_in": "r²SCAN+rVV10", "starting_structure": "a calculated one, made by putting other elements into a structure from the Materials Project or the Crystallography Open Database and relaxing it with the learned potential PET-OMat"}, "values": {"electron_mass_mₑ": 0.33, "electron_masses_by_direction_mₑ": {"in the ab plane": 0.22, "along c": "over 50"}, "electron_density_of_states_mass_mₑ": 0.79, "effective_density_of_conduction_states_at_300_K_per_cm3": 1.8e+19, "conduction_bottom_at": "Γ", "distance_to_the_next_conduction_band_eV": 0.24, "hole_mass_mₑ": 1.3, "hole_masses_by_direction_mₑ": {"in the ab plane": 0.9, "along c": 14}, "hole_density_of_states_mass_mₑ": 1.4, "effective_density_of_valence_states_at_300_K_per_cm3": 4.2e+19, "valence_top_at": "Γ", "distance_to_the_next_valence_band_eV": 0.72}, "ground_state": {"method": "r²SCAN+rVV10", "program": "dft", "energy_above_hull_meV_per_atom": 63, "magnetic_order": "none"}, "notes_on_the_results": {"notes": ["Electrons, whose edge lies at Γ: 0.22 mₑ in the ab plane and 2000 along c, with a harmonic mean of 0.33. Their density-of-states mass, with all bands and valleys, is 0.79 mₑ. At the edge's own wavevector, the next band lies 0.32 eV higher. Among the states within 0.1 eV of the edge, that vertical distance falls to about 0.24 eV.", "The remaining notes are on the crystal's structure and ground state.", "Another structure of this formula, one built by analogy with a form of PbBi₂S₄, in space group Pnma, lies 62 meV per atom below the crystal."]}, "run_times": {"this_property": ["r²SCAN+rVV10 single point with band energies, 4 runs (7 atoms, 64 k-points): from 8 s (bands at 48 k-points) to 12 s (bands at 60 k-points) on 4 vCPUs (Intel Xeon), summing to 40 s.", "r²SCAN+rVV10 single point with band energies, 2 runs (7 atoms, 64 k-points, bands at 320 k-points): 6 to 9 s each on 16 vCPUs.", "BoltzTraP2, band interpolation and Boltzmann transport (7 atoms, 4 bands, 226 irreducible k-points): 14 s on 4 vCPUs (AMD EPYC).", "Together these used 7.6 vCPU-minutes."]}}